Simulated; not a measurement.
{"film": "amorphous InGaZnO₄ of low density (5.53 g/cm³)", "defect": "none", "method": "Plane-wave PAW DFT in VASP 6.6.1, with the potentials In_d, Ga_d_GW, Zn, O and H, at 450 eV, in a periodic amorphous cell of about 72 metal atoms, made self-consistent at the one k-point (¼, ¼, ¼). Each run begins with a rough one in PBEsol, which in a charged cell gives a BRMIX warning, as it starts from neutral atoms. Every run is a single point at a structure that r²SCAN relaxed in our DFT code, in a cell that a learned potential had quenched. r²SCAN and LAK are meta-GGAs, and HSE06 is a screened hybrid. A shift is a core electron's binding energy, as XPS sees it, less its element's mean in the perfect cell. An initial-state shift has no hole, and is that of the depth of r²SCAN's 1s level, for the metals too. A shift with the hole comes from the cost in total energy of taking an electron from one atom's O 1s, In 3d, Ga 2p or Zn 2p shell and out of the cell, while the valence electrons relax, without spin, and the atoms and the other core electrons are held. That cost less the 1s level's depth is set against its mean over eight O, or two atoms of that metal, drawn at random from the perfect cell, and the difference is added to the initial-state shift. So a cell's drawn atoms of one element have the same mean shift in every method, and the methods' agreement on the metals is partly by construction. The crystals were relaxed in r²SCAN in VASP, and then run likewise. In, Ga and Zn count as bonded to O within 2.65, 2.35 and 2.5 Å, and to H within 2.45, 2.2 and 2.25, and H to O within 1.3.", "film's_making": "The film is modelled by 8 cubic, periodic and stoichiometric cells of 168 atoms, with no surface and no hydrogen of their own. A learned potential cooled each from a melt, at 10 K/ps from 1,900 to 700 K, in a swollen box that it then released, which left it less dense, with wider voids. r²SCAN relaxed the cells to zero pressure, though a cube keeps a shear stress of about 1 GPa, and aged them: it put a vacancy (neutral, and +2) or a proton at each O, or a hydride beside each metal atom, relaxed, undid that and relaxed again, and kept any form that was over 0.04 eV lower with no O–O or metal–metal bond. A wider search can still find lower ones. A sputtered or ALD film isn't made so, and its structure may differ.", "known_errors": "An initial-state shift can have the wrong sign beside a defect: in our first 450 or so defects, r²SCAN's hole added 0.4 to 1.0 eV at a hydroxyl, and took 0.3 to 1.0 eV from a metal with trapped electrons, 0.2 ± 0.1 from a hydride's metal and 0.1 ± 0.2 from an O beside a vacancy. Beside a charged defect that was alone, with no free carriers, the shifts would be roughly 0.2 eV higher for each positive charge and lower for each negative one, which can be 100% of them, and that isn't added. The few drawn atoms leave the zero of the shifts with a hole unsure by about 0.04 eV, or 8% of a shift of 0.5 eV. In five defects' cells, a cutoff of 600 eV or four k-points moved r²SCAN's shifts by at most 0.01 eV, or 2% of their mean size. Between gases, such shifts were within about 5% of those of PySCF with all electrons, though each metal had only two or three gases. No larger cell was tried, and no second code has repeated a film.", "lab_check": "Against hydroxyls' measured O 1s shifts in eight crystalline hydroxides and oxyhydroxides, r²SCAN's were 14% (0.16 eV) off on average, mostly too small, which passes our bar of 25%. LAK's and HSE06's were 12% off. In amorphous InGaZnO₄, ZnGa₂O₄ and ZnAl₂O₄, seven separations of O 1s from a metal's line, less the same in that metal's own oxide, were 92% (0.23 eV) off in r²SCAN, which misses that bar, though the sources themselves scatter by 0.1 to 0.3 eV. The shifts of metal–metal bonds in GaSe and InSe had the right sign and were 33% too small, but are too few for a test. No shift at a vacancy or a hydride was checked.", "series": "XPS shifts: perfect cells of amorphous InGaZnO₄ of low density (5.53 g/cm³)", "cell": {"name": "cell 7", "atoms": "In24 Ga24 Zn24 O96", "side_Å": 13.14, "film's_density_g/cm³": 5.53}, "atoms": [{"line": "In 3d of atom 1", "neighbours": "O at 2.10, 2.11, 2.12, 2.12 and 2.30 Å; nearest metal Zn at 2.93 Å", "initial-state_shift_in_r²SCAN_eV": 0.32, "shift_with_the_hole_eV": {"r²SCAN": 0.31, "LAK": 0.31, "HSE06": 0.33}}, {"line": "In 3d of atom 12", "neighbours": "O at 2.05, 2.11, 2.16, 2.20, 2.23 and 2.37 Å; nearest metal Zn at 2.97 Å", "initial-state_shift_in_r²SCAN_eV": -0.09, "shift_with_the_hole_eV": {"r²SCAN": -0.07, "LAK": -0.08, "HSE06": -0.09}}, {"line": "Ga 2p of atom 42", "neighbours": "O at 1.77, 1.86, 1.86 and 1.88 Å; nearest metal Ga at 3.02 Å", "initial-state_shift_in_r²SCAN_eV": -0.22, "shift_with_the_hole_eV": {"r²SCAN": -0.18, "LAK": -0.21, "HSE06": -0.18}}, {"line": "Ga 2p of atom 46", "neighbours": "O at 1.89, 1.90, 1.92, 1.95 and 1.95 Å; nearest metal Zn at 2.72 Å", "initial-state_shift_in_r²SCAN_eV": -0.1, "shift_with_the_hole_eV": {"r²SCAN": -0.13, "LAK": -0.11, "HSE06": -0.14}}, {"line": "Zn 2p of atom 62", "neighbours": "O at 1.96, 1.97, 2.02 and 2.09 Å; nearest metal Ga at 3.11 Å", "initial-state_shift_in_r²SCAN_eV": 0.08, "shift_with_the_hole_eV": {"r²SCAN": 0.07, "LAK": 0.09, "HSE06": 0.07}}, {"line": "Zn 2p of atom 70", "neighbours": "O at 1.93, 1.95, 1.98 and 2.00 Å; nearest metal Ga at 2.72 Å", "initial-state_shift_in_r²SCAN_eV": 0.03, "shift_with_the_hole_eV": {"r²SCAN": 0.04, "LAK": 0.02, "HSE06": 0.04}}, {"line": "O 1s of atom 72", "neighbours_(and_how_many_O_each_metal_has)": "Zn at 1.96 Å (4 O), Zn at 2.09 Å (4 O), In at 2.11 Å (5 O), In at 2.30 Å (5 O)", "initial-state_shift_in_r²SCAN_eV": 0.51, "shift_with_the_hole_eV": {"r²SCAN": 0.31, "LAK": 0.31, "HSE06": 0.32}}, {"line": "O 1s of atom 77", "neighbours_(and_how_many_O_each_metal_has)": "Ga at 1.88 Å (4 O), Ga at 1.89 Å (5 O), Ga at 1.93 Å (5 O)", "initial-state_shift_in_r²SCAN_eV": 0.17, "shift_with_the_hole_eV": {"r²SCAN": 0.44, "LAK": 0.45, "HSE06": 0.43}}, {"line": "O 1s of atom 95", "neighbours_(and_how_many_O_each_metal_has)": "Ga at 1.89 Å (5 O), Zn at 2.02 Å (4 O), In at 2.04 Å (5 O)", "initial-state_shift_in_r²SCAN_eV": -0.03, "shift_with_the_hole_eV": {"r²SCAN": -0.02, "LAK": -0.02, "HSE06": -0.02}}, {"line": "O 1s of atom 112", "neighbours_(and_how_many_O_each_metal_has)": "Ga at 1.83 Å (4 O), In at 2.14 Å (6 O), Zn at 2.15 Å (4 O), In at 2.59 Å (5 O)", "initial-state_shift_in_r²SCAN_eV": 0.23, "shift_with_the_hole_eV": {"r²SCAN": 0.13, "LAK": 0.16, "HSE06": 0.13}}, {"line": "O 1s of atom 122", "neighbours_(and_how_many_O_each_metal_has)": "In at 2.09 Å (5 O), In at 2.14 Å (4 O), In at 2.21 Å (5 O), In at 2.21 Å (6 O)", "initial-state_shift_in_r²SCAN_eV": 0.08, "shift_with_the_hole_eV": {"r²SCAN": 0.01, "LAK": 0.02, "HSE06": 0.03}}, {"line": "O 1s of atom 130", "neighbours_(and_how_many_O_each_metal_has)": "In at 2.04 Å (4 O), In at 2.13 Å (5 O), In at 2.16 Å (6 O)", "initial-state_shift_in_r²SCAN_eV": -0.07, "shift_with_the_hole_eV": {"r²SCAN": -0.32, "LAK": -0.33, "HSE06": -0.3}}, {"line": "O 1s of atom 154", "neighbours_(and_how_many_O_each_metal_has)": "Ga at 1.83 Å (5 O), Zn at 1.90 Å (4 O), Zn at 1.91 Å (4 O)", "initial-state_shift_in_r²SCAN_eV": -0.47, "shift_with_the_hole_eV": {"r²SCAN": -0.26, "LAK": -0.27, "HSE06": -0.31}}, {"line": "O 1s of atom 163", "neighbours_(and_how_many_O_each_metal_has)": "Ga at 1.87 Å (4 O), Zn at 1.96 Å (4 O), Zn at 2.02 Å (4 O), Zn at 2.07 Å (4 O)", "initial-state_shift_in_r²SCAN_eV": 0.57, "shift_with_the_hole_eV": {"r²SCAN": 0.68, "LAK": 0.65, "HSE06": 0.68}}], "initial-state_shifts_of_all_its_atoms_in_r²SCAN_eV": {"In": {"atoms": 24, "standard_deviation": 0.26, "least": -0.48, "most": 0.47, "mean_by_neighbours,_where_three_or_more_have_them": {"the 15 with 5 O": 0.03, "the 8 with 6 O": -0.09}}, "Ga": {"atoms": 24, "standard_deviation": 0.23, "least": -0.51, "most": 0.53, "mean_by_neighbours,_where_three_or_more_have_them": {"the 18 with 4 O": 0.03, "the 5 with 5 O": -0.12}}, "Zn": {"atoms": 24, "standard_deviation": 0.27, "least": -0.43, "most": 0.51, "mean_by_neighbours,_where_three_or_more_have_them": {"the 21 with 4 O": 0.01, "the 3 with 5 O": -0.07}}, "O": {"atoms": 96, "standard_deviation": 0.35, "least": -0.74, "most": 0.65, "mean_by_neighbours,_where_three_or_more_have_them": {"the 6 with Ga2Zn": 0.07, "the 4 with Ga3": 0.29, "the 7 with GaZn2": -0.26, "the 6 with In2Ga": -0.13, "the 12 with In2GaZn": 0.14, "the 6 with In2Zn": -0.36, "the 8 with In2Zn2": 0.12, "the 4 with In3": -0.26, "the 4 with In3Zn": 0.05, "the 6 with InGa2": 0.22, "the 14 with InGaZn": -0.19, "the 5 with InGaZn2": 0.1, "the 3 with InZn3": 0.12}}}, "mean_binding_energy_of_O_1s_less_a_metal_line's,_less_the_same_in_its_crystalline_oxide_eV": {"In 3d, against In₂O₃": {"r²SCAN": 0.04, "LAK": 0.03, "HSE06": 0.0}, "Ga 2p, against β-Ga₂O₃": {"r²SCAN": -0.34, "LAK": -0.31, "HSE06": -0.32}, "Zn 2p, against ZnO": {"r²SCAN": -0.38, "LAK": -0.35, "HSE06": -0.36}}, "mean_seconds_for_one_hole_on_16_vCPUs,_with_the_last_two_starting_from_r²SCAN's_orbitals": {"the start in PBEsol": 285, "r²SCAN": 493, "LAK": 542, "HSE06": 2735}, "run_times": ["r²SCAN ground state, with core levels and field gradients, in VASP (168 atoms): 681 s on 16 vCPUs (Intel Xeon).", "single points with a core hole in r²SCAN, then LAK, then HSE06, in VASP, 14 runs (168 atoms): 3,529 to 5,410 s each on 16 vCPUs (AMD EPYC, Intel Xeon).", "LAK ground state, with core levels and field gradients, in VASP (168 atoms): 753 s on 16 vCPUs (Intel Xeon).", "HSE06 ground state, with core levels and field gradients, in VASP (168 atoms): 2,548 s on 16 vCPUs (Intel Xeon)."]}